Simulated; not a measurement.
{"formula": "Tl2CdGeS4", "space_group": "I-42m", "property": "band gap", "method": {"name": "HSE06, without phonons or spin–orbit coupling, but for the values that name the coupling", "program": "dft", "known_error": "In our tests on 56 compounds of Tl, Pb or Bi, HSE06 without spin–orbit coupling missed the measured gap by 0.5 eV on average, and was usually too wide."}, "notes": ["The change that spin–orbit coupling makes to the gap is from HSE06 made self-consistent with it.", "In our tests on 16 gaps under 4 eV, HSE06 with the coupling was 0.2 eV narrower than measured on average, and it can be 1 eV narrower in an ionic crystal.", "Coordinates of k are in the reciprocal axes of the conventional cell."], "structure": {"cell": {"a": 7.732, "c": 6.536}, "sites": [["Tl", "4c", 0, 0.5, 0], ["Cd", "2a", 0, 0, 0], ["Ge", "2b", 0, 0, 0.5], ["S", "8i", 0.1607, 0.1607, 0.2879]], "relaxed_in": "r²SCAN+rVV10", "starting_structure": "a calculated one, made by putting other elements into a structure from the Materials Project or the Crystallography Open Database and relaxing it with the learned potential PET-OMat"}, "values": {"band_gap_eV": 1.47, "gap_type": "direct", "valence_top_at": "zone-boundary point k = (1, 0, 0)", "conduction_bottom_at": "zone-boundary point k = (1, 0, 0)", "least_direct_gap_eV": 1.47, "band_gap_with_spin_orbit_eV": 1.25, "least_direct_gap_with_spin_orbit_eV": 1.25}, "ground_state": {"method": "r²SCAN+rVV10", "program": "dft", "energy_above_hull_meV_per_atom": 0, "band_gap_eV": 1.19, "band_gap_with_spin_orbit_eV": 0.97, "magnetic_order": "none"}, "run_times": {"this_property": ["HSE06 single point with band energies (8 atoms, 5×5×5 k-mesh, bands at 2 k-points): 43 s on 16 vCPUs (AMD EPYC).", "HSE06 single point with band energies (8 atoms, 3×3×3 k-mesh, bands at 1 k-point): 15 s on 16 vCPUs (Intel Xeon).", "HSE06+SOC single point with band energies (8 atoms, 3×3×3 k-mesh, bands at 1 k-point): 29 s on 16 vCPUs (AMD EPYC).", "Together these used 23 vCPU-minutes."]}}